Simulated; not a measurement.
{"property": "binding of a point defect to a dislocation", "host": "InP", "host_structure": "zinc-blende", "dislocation": "perfect screw dislocation", "burgers_vector": "1/2⟨110⟩, 4.18 Å long", "line": "⟨110⟩", "form": "glide set, reconstructed with a double period, which in r²SCAN lies 0.01 eV/Å above the lowest form found", "defect": "Ge in place of In", "series": ["Substitutes for In, and its vacancy, at the perfect screw dislocation (glide set) in InP, by defect", "Ge in place of In at the dislocations of InP, by dislocation"], "definition": "The defect's energy in the perfect crystal less that at its best place found at the core, each over the same cell without it, so that a positive value means attraction. The defect is defined by the atoms added and removed, and may take any shape. The main value has the Fermi level at the middle of each method's own gap, and on each side the charge that HSE06 makes stable there, among those found. The cores' own bands keep their filling.", "cell": "A periodic cell of 576 atoms, 16.7 Å long along the line, has two straight dislocations of opposite sign. Each lies 20 Å from the nearest other, and the cell was strained to cancel its mean stress, except along the line. They were begun undissociated, and the cell is too small for widely split partials. One dislocation takes the defect.", "method": "Plane-wave PAW DFT in our DFT code, at 0 K, with no vibrations or spin–orbit coupling. Every run has a cutoff of 330 eV (the middle of its fade, and below the program's default for many elements) and Gaussian smearing of 0.01 eV. r²SCAN relaxed the structures, at its own lattice. The values in HSE06 and a dielectric-dependent r²SCAN hybrid (10.3% exact exchange, which is 1/ε∞ in r²SCAN) are single points on those. Each supercell's energy follows our DFT code's search for lower electronic states, magnetic ones included. The reference is a perfect supercell of 576 atoms with the same length along the line. Forces are under 0.02 eV/Å, at the k-point (¼, ¼, ¼). Charged cells have Kumagai and Oba's correction, with r²SCAN's static permittivity (a mean of 12.7), and the two cells are aligned by the potential at the atoms farthest from the cores. A charge counts only where our own test finds its carriers bound to the defect, and not spread through the cell or along a core. A carrier that only a hybrid's own relaxation would trap is missed.", "search": "At the core the learned potential PET-MAD made 64 relaxations, from unlike sites and from random leaps. At each charge of the main search another learned potential relaxed 44 starts. DFT relaxed 23 structures: the lowest of those and some sites picked for their strain or bonding, and at other charges its own lowest and some with a bond opened. The perfect crystal was searched likewise, with 5 in DFT.", "known_errors": "This kind of calculation missed its small check against measurements. In Si, r²SCAN binds neutral O 44% and neutral B 90% more strongly than measured, and neutral Au 53% more weakly, though measurements average over sites. A weaker check of sites, mostly against images of nitride alloys, passed with 9 of 10: in eight cases in GaN, AlN and diamond (four from one experiment) r²SCAN puts the solute on the observed side of the core, as its size alone would, and in GaN it picks the dislocation that gathers more Al, but not the one that gathers more Mg. Binding energies in other hosts, and the charge levels, are unchecked. In 15 repeats, a cell with 1.8 times the atoms changed r²SCAN's binding by 0.025 eV (3%) on average, and by up to 0.08 eV (20%) for a charged dopant in GaAs. In 5, a longer line changed it by 0.016 eV (1%) on average. In 29 random cases, two searches from different seeds, one twice as wide and neither with exchanges of atoms, gave main values within 0.05 eV in 25. For a vacancy and an interstitial in SiC they differed by 0.6 and 0.7 eV (19 and 66%). In 6 cases the energy at some charge differed by over 0.1 eV, so the other charges and the levels are less sure. On 67 bindings in 14 semiconductors, r²SCAN in VASP differed by 0.024 eV (2%) on average, and at most by 0.18 eV (43%), for Cu in InP. That leaves out five in which VASP ended in another spin state, and those in which it gave no value. In 58 tests of r²SCAN, PBEsol and RPBE on small cells, these settings gave forces within 0.5% of those at 600 eV with the default cores.", "charge": {"at_the_core": 1, "in_the_perfect_crystal": 1}, "binding_energy_eV": {"r²SCAN": 0.31, "HSE06": 0.31, "dielectric-dependent r²SCAN hybrid": 0.33}, "agreement": "All find attraction. They span 0.02 eV, or 6% of their mean size.", "by_charge": {"+1": {"r²SCAN at the core": "3 P at 2.39–2.43 Å, 0.0 μB", "r²SCAN in the perfect crystal": "4 P at 2.38–2.39 Å, 0.0 μB", "binding_eV": {"r²SCAN": 0.31, "HSE06": 0.31}}, "0": {"r²SCAN at the core": "3 P at 2.34–2.44 Å, 1.0 μB", "r²SCAN in the perfect crystal": "4 P at 2.43 Å, 1.0 μB, and metastable, as freeing carriers to a band gains 0.32 eV"}, "−1": {"r²SCAN at the core": "3 P + 1 In at 2.30–2.81 Å, 0.0 μB", "r²SCAN in the perfect crystal": "3 P at 2.43 Å, 0.0 μB, and metastable, as freeing carriers to a band gains 1.12 eV"}, "−3": {"r²SCAN at the core": "leaves electrons in a band", "r²SCAN in the perfect crystal": "not calculated"}}, "charge_levels": {"about": "Transitions between the charges that count, in eV above the perfect crystal's valence edge, so with no shallow, hydrogen-like ones. HSE06 has only the charges that r²SCAN makes stable in or near its gap, at the core or in the crystal. The core's are given only within the window in which the clean core stays neutral, as judged by the clean array's bands and by opening a bond to trap two carriers.", "r²SCAN": {"crystal's_gap": 1.03, "in_the_perfect_crystal": "none found", "window": [0.25, 0.93], "at_the_core": {"+1/0": 0.85, "0/−1": 0.89}, "binding_eV_with_the_Fermi_level_at_the_window's_ends": [0.31, 0.43]}, "HSE06": {"crystal's_gap": 1.36, "in_the_perfect_crystal": "none found", "window": [0.55, 1.25], "at_the_core": {"+1/−1": 1.13}, "binding_eV_with_the_Fermi_level_at_the_window's_ends": [0.31, 0.56]}}, "by_place": {"about": "r²SCAN's binding at each unlike place that it relaxed, with the charge +1 there and in the perfect crystal.", "columns": ["x from the core's middle (Å)", "y", "the clean site's volume (% over the crystal's)", "nearest atoms", "binding (eV)"], "rows": [[-1.3, 0.9, 10.8, "3 P at 2.39–2.43 Å", 0.31], [-1.3, 0.9, 11.0, "3 P at 2.39–2.42 Å", 0.31], [-4.9, 0.8, -2.7, "4 P at 2.35–2.41 Å", 0.19], [-2.5, 4.2, 0.0, "4 P at 2.37–2.41 Å", 0.05], [10.0, -9.5, 0.1, "4 P at 2.38–2.39 Å", 0.0, "between the dislocations"]]}, "structures_in_r²SCAN": {"about": "Of the main states. Atoms are given in Å from the guest, with z along the line, and at the core y normal to {111}. The crystal's nearest neighbours are 2.56 Å apart. A Löwdin charge depends on its basis, and suits only a comparison of the two places.", "clean_core": {"period_ang": 8.35, "in_8.35_ang_of_line": {"rings_of_3_4_5_or_7_atoms": {"5": 4, "7": 8}, "atoms_without_their_four_usual_neighbours": {"In bonded to 1 In and 3 P": 2, "P bonded to 3 In and 1 P": 2}}, "shortest_and_longest_bonds_ang": {"In–P": [2.52, 2.69], "P–P": [2.26, 2.26], "In–In": [2.95, 2.95]}, "least_and_greatest_bond_angle_deg": [90, 128]}, "at_the_core": {"ang_from_the_core's_middle": 1.6, "clean_site's_Voronoi_volume_percent_over_the_crystal's": 10.8, "clean_site's_neighbours": {"In": 1, "P": 3}, "electron's_potential_energy_at_the_clean_site_over_the_far_atoms'_eV": 0.17, "nearest_atoms": "3 P at 2.39–2.43 Å", "ang_off_its_site": 0.07, "host_atoms_that_moved_over_0.3_bonds": 0, "Lowdin_charge_e": 0.09, "moment_added_to_the_cell_muB": 0.0, "charge_correction_eV": 0.06, "atoms": ["Ge 0.00 0.00 0.00", "P -2.19 -0.91 -0.26", "P 1.55 -1.12 -1.47", "P 0.02 2.25 -0.90", "In -0.11 0.09 3.32", "In -1.20 3.33 1.13", "In 3.82 -0.22 -0.32", "In -3.56 -0.10 1.76", "In -2.09 -3.47 0.36", "In 1.50 -3.68 -1.04", "P 0.07 2.57 3.21", "In -3.44 -0.07 -2.41", "In 2.43 3.15 -1.48", "P 1.59 -1.18 -3.76", "P 3.72 2.26 0.49", "In -1.18 3.23 -2.99", "P -3.58 2.45 1.47"]}, "in_the_perfect_crystal": {"nearest_atoms": "4 P at 2.38–2.39 Å", "ang_off_its_site": 0.0, "host_atoms_that_moved_over_0.3_bonds": 0, "Lowdin_charge_e": 0.35, "moment_added_to_the_cell_muB": 0.0, "charge_correction_eV": 0.06, "atoms": ["Ge 0.00 0.00 0.00", "P 0.00 2.38 0.00", "P -2.25 -0.80 0.00", "P 1.12 -0.79 1.95", "P 1.12 -0.79 -1.95", "In -1.21 3.36 2.10", "In -1.21 3.36 -2.10", "In -3.58 0.02 -2.10", "In -3.58 0.02 2.10", "In 3.60 0.02 2.05", "In 1.18 -3.40 2.05", "In 1.18 -3.40 -2.05", "In 3.60 0.02 -2.05", "In -2.37 -3.41 0.00", "In 2.42 3.37 0.00", "In -0.03 0.02 4.15", "In -0.03 0.02 -4.16"]}}, "run_times": ["r²SCAN relaxation of the host alone in the dipole's cell, with a search for lower electronic states, in our DFT code (576 atoms): 54 s on one H200.", "a search of a defect's sites and shapes, with the learned potential PET-MAD, 2 runs (576 atoms): 152 to 271 s each on 16 vCPUs (AMD EPYC, Intel Xeon).", "r²SCAN relaxation of the defect in the dipole's cell, with a search for lower electronic states, in our DFT code, 23 runs (576 atoms): 52 to 147 s each on one H100.", "relaxations with a learned potential, and not DFT, 7 runs (576 atoms): 4 to 8 s each on one shared H100.", "HSE06 single point of the defect in the dipole's cell, with a search for lower electronic states, in our DFT code, 4 runs (576 atoms): 122 to 140 s each on one H100.", "HSE06 single point of the host alone in the dipole's cell, with a search for lower electronic states, in our DFT code (576 atoms): 109 s on one H200.", "r²SCAN relaxation of carriers that the clean core traps, in the dipole's cell, with a search for lower electronic states, in our DFT code, 3 runs (576 atoms): 59 to 450 s each on one H200.", "r²SCAN relaxation of carriers that the clean core traps, in the dipole's cell, with a search for lower electronic states, in our DFT code (576 atoms): 65 s on one H100.", "HSE06 single point of carriers that the clean core traps, in the dipole's cell, with a search for lower electronic states, in our DFT code, 2 runs (576 atoms): 107 to 114 s each on one H200.", "dielectric-dependent r²SCAN hybrid single point of the defect in the dipole's cell, with a search for lower electronic states, in our DFT code (576 atoms): 164 s on one H100.", "dielectric-dependent r²SCAN hybrid single point of the host alone in the dipole's cell, with a search for lower electronic states, in our DFT code (576 atoms): 151 s on one H100.", "r²SCAN relaxation of the host alone in the perfect supercell, with a search for lower electronic states, in our DFT code (576 atoms): 46 s on one H100.", "r²SCAN relaxation of the defect in the perfect supercell, with a search for lower electronic states, in our DFT code, 5 runs (576 atoms): 50 to 162 s each on one H100.", "HSE06 single point of the defect in the perfect supercell, with a search for lower electronic states, in our DFT code, 2 runs (576 atoms): 120 to 152 s each on one H100.", "HSE06 single point of the host alone in the perfect supercell, with a search for lower electronic states, in our DFT code (576 atoms): 111 s on one H200.", "dielectric-dependent r²SCAN hybrid single point of the defect in the perfect supercell, with a search for lower electronic states, in our DFT code (576 atoms): 166 s on one H100.", "dielectric-dependent r²SCAN hybrid single point of the host alone in the perfect supercell, with a search for lower electronic states, in our DFT code (576 atoms): 148 s on one H200."]}